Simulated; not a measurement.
{"title": "On β-PbF₂(111), Si(CH₃)₄ hands one CH₃ to one Pb atom, and leaves with one of the surface's halogen atoms", "sort": "barrier of a ligand exchange", "process": "A model of a step in thermal atomic layer etching. Materials and reagents are varied systematically, so this pair needn't be a known or workable etch.", "equation": "F* + Si(CH₃)₄ → CH₃* + SiF(CH₃)₃", "notation": "A star marks what is bound to the surface. Each gas is the one written molecule, though some would condense or form dimers, as those of Al and Ga do strongly.", "surface": "β-PbF₂(111). The reacting atom is one of the top Pb atoms, chosen for its low coordination. It starts with 7 F as neighbours, of which no F is terminal. Only paths that hand the ligand to that atom were searched.", "series": [{"series": "On fluorides and fluorinated surfaces, Si(CH₃)₄ hands one CH₃ to a metal atom, and leaves with one of the surface's halogen atoms", "what_changes": "the surface", "here": "β-PbF₂(111)"}, {"series": "On the (111) face of a fluorite difluoride, Si(CH₃)₄ hands one CH₃ to a metal atom, and leaves with one of the surface's halogen atoms", "what_changes": "the compound", "here": "PbF₂"}, {"series": "On β-PbF₂(111), a reagent hands one CH₃ to one Pb atom, and leaves with one of the surface's halogen atoms", "what_changes": "the reagent", "here": "Si(CH₃)₄"}, {"series": "On β-PbF₂(111), Si(CH₃)₃L hands one L to one Pb atom, and leaves with one of the surface's halogen atoms", "what_changes": "the ligand L", "here": "CH₃"}, {"series": "On β-PbF₂(111), SiL₄ hands one L to one Pb atom, and leaves with one of the surface's halogen atoms", "what_changes": "the ligand L", "here": "CH₃"}], "method": {"slab": "The slab was cut from the crystal, at r²SCAN+rVV10's lattice, as a stoichiometric and nonpolar one whose ending the learned potential PET-MAD chose. Both its sides were relaxed in r²SCAN+rVV10 before its lowest atoms were held. For this record DFT relaxed all but the 18 held atoms of the slab's 81 (Pb₂₇F₅₄), in a periodic cell of 12.50 by 12.50 Å at 60° (1.35 nm²) that is 27.5 Å high.", "dft": "Plane-wave PAW DFT, with a cutoff of 570 eV (around which the plane waves fade out), the Γ point alone, Gaussian smearing of 0.02 eV and a dipole correction. Each gas is one molecule in a box, at the same cutoff. Structures were converged on r²SCAN+rVV10's own forces, to 0.03 eV/Å unless a doubt says otherwise, by our optimiser, in which a learned potential only chooses the next point. Each energy is then a single point with a search for lower electronic states, magnetic ones included. The values in HSE06-D3(BJ), rev-vdW-DF2, RPBE and ωB97M-V are such single points on r²SCAN+rVV10's structures, and not those methods' own minima or saddles. RPBE has no dispersion term, so can put a state that dispersion binds, as it does a large adsorbed molecule, far too high.", "search": "Paths were searched with the potential PET-MAD (PET-MAD-S 1.6, learned from r²SCAN without spin), with D3(BJ) added. From 64 choices of reacting atoms it relaxed 197 poses with the bonds half made, tried to climb from 25 of them to saddles, and drove the bonds from 20 other starts, and found 36 paths, repeats included. The choices were of these sorts: Si goes to a bridging F of the same Pb atom; Si goes to a bridging F that isn't bonded to that Pb atom. 7 of the lowest paths were then tried in the DFT run that gave the path that was first chosen. Each saddle has a negative curvature in DFT, and was followed down on both sides. A lower path, or another reaction altogether, may exist. Any barrier between the gas and the path's start wasn't searched for in DFT. Where a path's products lie above its saddle, it was ranked mostly by their energy in the potential. The potential also searched for deeper bound states, from about 30 starts in which the ligand had already passed. By the potential, none was deep enough for its rise to the products to exceed the path's largest.", "zero_point_terms": "They are harmonic, from the vibrations of 12 atoms at and around the reacting bonds, with all the others held. None is given for a value whose free molecule isn't wholly among those atoms.", "warnings": "The optimiser's points go through the program's interface for dynamics, which can warn of a trajectory's energy whenever the search jumps to an unrelated structure. A real change of electronic state at a given structure shows against its single point, and is then listed as a doubt."}, "known_errors": ["This sort missed our check against the temperatures at which chlorosilanes begin to exchange Cl for F on fluoride powders, which tests only an order. Over 14 cases, the path's highest point over the free reagent in r²SCAN+rVV10 put 16 of 22 like pairs (73%) in the measured order, where the mark was 75% and chance gives 50%. No other reagent or sort of surface was tested. Si(CH₃)₄, which doesn't react, lay above SiCl₄ on 5 of the 5 fluorides that have both values, where the mark was 5 of 6. No single step's measured barrier was found.", "A search with twice the effort and another seed led DFT to a highest saddle or a product over 0.1 eV lower in 8 of 28 repeated cases (by up to 1.19 eV), and to another sort of outcome in 3. On bare oxides alone, it found a lower one in 4 of 7. A finer k-mesh changed 14 cases' energies by 0.003 eV on average (0.4% of their mean size), and by at most 0.01.", "Molecules and crystals passed our check of the changes between like cases, against measured or tabulated enthalpies, which include the vibrations that these energies lack. r²SCAN+rVV10's mean errors, with their shares of the enthalpies' mean size, were 0.17 eV (5%) for 19 sublimations of halides, 0.10 eV (9%) for 13 gaseous dimers and adducts, 0.31 eV (33%) for 9 gas reactions that each exchange two to four F for Cl (half of it from InF₃ alone) and 0.33 eV (35%) for 4 reactions that form gaseous acetylacetonates. In the first two groups its values mostly lie above the enthalpies. On r²SCAN+rVV10's structures the four shares were 4, 8, 50 and 52% in HSE06-D3(BJ); 11, 10, 39 and 46% in rev-vdW-DF2; 43, 42, 41 and 53% in RPBE; 4, 5, 35 and 24% in ωB97M-V.", "Energies are electronic ones, extrapolated to no smearing, with no zero-point, thermal or entropy terms and no spin–orbit coupling. They hold for this slab and coverage, and the slab's size wasn't varied for this case."], "reacting_bonds": {"site_and_mechanism": "Si goes to a bridging F of the same Pb atom", "bonds_to_form": ["C83–Pb26", "Si82–F66"], "bonds_to_break": ["Si82–C83"], "bonds_free_to_break_or_stay": ["F66–Pb26"]}, "outcome": "One saddle was found on the path. ", "values": [{"quantity": "barrier", "definition": "The energy of the saddle less that of the path's start.", "eV": {"r²SCAN+rVV10": 1.59, "HSE06-D3(BJ)": 1.9, "rev-vdW-DF2": 2.05, "ωB97M-V": 1.64}, "zero_point_term_to_add_eV": {"r²SCAN+rVV10": -0.05}}, {"quantity": "saddle's energy from the gas", "definition": "The energy of the saddle less that of the reactants apart. It's negative where the saddle lies below the gas's level.", "eV": {"r²SCAN+rVV10": 1.16, "HSE06-D3(BJ)": 1.43, "rev-vdW-DF2": 1.79, "ωB97M-V": 1.21}}, {"quantity": "reverse barrier", "definition": "The energy of the saddle less that of the path's end.", "eV": {"r²SCAN+rVV10": 0.98, "HSE06-D3(BJ)": 0.98, "rev-vdW-DF2": 0.81, "RPBE": 0.93, "ωB97M-V": 1.0}, "agreement": "The slab's 4 methods with dispersion span 0.19 eV, or 19% of r²SCAN+rVV10's value.", "zero_point_term_to_add_eV": {"r²SCAN+rVV10": -0.04}}, {"quantity": "largest rise", "definition": "Each method's own largest rise from one state to a later one, between the reactants and the products, among the states that it calculated. In r²SCAN+rVV10 it's from the path's start to the saddle.", "eV": {"r²SCAN+rVV10": 1.59, "HSE06-D3(BJ)": 1.9, "rev-vdW-DF2": 2.05, "ωB97M-V": 1.64}, "zero_point_term_to_add_eV": {"r²SCAN+rVV10": -0.05}}, {"quantity": "adsorption energy", "definition": "The energy of the path's start less that of the reactants apart. It's negative where the gas binds, before it reacts. Only places near the reacting sites were searched.", "eV": {"r²SCAN+rVV10": -0.43, "HSE06-D3(BJ)": -0.47, "rev-vdW-DF2": -0.26, "RPBE": 0.48, "ωB97M-V": -0.43}, "agreement": "The slab's 4 methods with dispersion agree on the sign, and span 0.21 eV, or 49% of r²SCAN+rVV10's value. RPBE, without dispersion, has the opposite sign to r²SCAN+rVV10."}, {"quantity": "reaction energy", "definition": "The energy of the products apart less that of the reactants apart. It's negative where the step releases energy. The surface after was relaxed from this path's end, and may not be in its lowest form.", "eV": {"r²SCAN+rVV10": 0.62, "HSE06-D3(BJ)": 0.99, "rev-vdW-DF2": 1.39, "RPBE": 2.27, "ωB97M-V": 0.67}, "agreement": "The slab's 4 methods with dispersion agree on the sign, and span 0.77 eV, or 124% of r²SCAN+rVV10's value. RPBE, without dispersion, has the same sign as r²SCAN+rVV10."}, {"quantity": "reaction energy before anything leaves", "definition": "The energy of the path's end less that of the reactants apart.", "eV": {"r²SCAN+rVV10": 0.18, "HSE06-D3(BJ)": 0.45, "rev-vdW-DF2": 0.98, "RPBE": 2.38, "ωB97M-V": 0.21}, "agreement": "The slab's 4 methods with dispersion agree on the sign, and span 0.80 eV, at least twice the size of r²SCAN+rVV10's value. RPBE, without dispersion, has the same sign as r²SCAN+rVV10."}, {"quantity": "desorption energy of what leaves", "definition": "The energy of the products apart less that of the path's end. It includes the surface's relaxation afterwards, and no barrier to it was searched for.", "eV": {"r²SCAN+rVV10": 0.44, "HSE06-D3(BJ)": 0.54, "rev-vdW-DF2": 0.42, "RPBE": -0.11, "ωB97M-V": 0.45}, "agreement": "The slab's 4 methods with dispersion agree on the sign, and span 0.12 eV, or 27% of r²SCAN+rVV10's value. RPBE, without dispersion, has the opposite sign to r²SCAN+rVV10."}], "rate_constants": {"about": "log₁₀ of rates in s⁻¹ over one saddle at one site, by harmonic transition-state theory. Each takes its method's energies, and r²SCAN+rVV10's quantum vibrations of the atoms that the zero-point terms cover, with those under 50 cm⁻¹ raised to that. The spread is that of the methods with dispersion. It isn't the whole error, since tunnelling, other paths, anharmonic motion and the other atoms' entropy are left out. None is given where a barrier is too low for the theory, or from a molecule that the method binds by under 3kT. They haven't been checked against measurements, and aren't rates of growth or etching.", "tables": [{"of": "From the path's start over the saddle. The molecule can desorb instead, so this doesn't rank gases by how readily they react.", "rates": [{"celsius": 150, "log10_per_second": {"r²SCAN+rVV10": -6.4, "HSE06-D3(BJ)": -10.1, "rev-vdW-DF2": -11.9, "RPBE": null, "ωB97M-V": -7.0}, "spread_in_decades": 5.5}, {"celsius": 250, "log10_per_second": {"r²SCAN+rVV10": -2.9, "HSE06-D3(BJ)": -5.8, "rev-vdW-DF2": -7.3, "RPBE": null, "ωB97M-V": -3.4}, "spread_in_decades": 4.4}, {"celsius": 350, "log10_per_second": {"r²SCAN+rVV10": -0.5, "HSE06-D3(BJ)": -3.0, "rev-vdW-DF2": -4.2, "RPBE": null, "ωB97M-V": -0.9}, "spread_in_decades": 3.7}]}, {"of": "Backwards from the path's end over the saddle. The molecule can desorb instead, so this doesn't rank gases by how readily they react.", "rates": [{"celsius": 150, "log10_per_second": {"r²SCAN+rVV10": 1.0, "HSE06-D3(BJ)": 1.0, "rev-vdW-DF2": 3.0, "RPBE": null, "ωB97M-V": 0.7}, "spread_in_decades": 2.3}, {"celsius": 250, "log10_per_second": {"r²SCAN+rVV10": 3.1, "HSE06-D3(BJ)": 3.2, "rev-vdW-DF2": 4.8, "RPBE": null, "ωB97M-V": 2.9}, "spread_in_decades": 1.9}, {"celsius": 350, "log10_per_second": {"r²SCAN+rVV10": 4.6, "HSE06-D3(BJ)": 4.6, "rev-vdW-DF2": 6.0, "RPBE": null, "ωB97M-V": 4.4}, "spread_in_decades": 1.6}]}]}, "notes": ["Where two minima follow each other on the path, the saddle between them wasn't located. They can differ in conformation or in bonding.", "No saddle was located between the path's start and intermediate 1. But a chain of 32 DFT points joins them, in steps of at most 0.45 Å for an atom and 0.15 Å for a bond, and in r²SCAN+rVV10 its top lies at +0.28 eV, against +1.16 eV for the saddle."], "states": {"about": "All of these are r²SCAN+rVV10's, unless a key names another method. An atom's number is its place in the cell, and a bonded neighbour is any atom within about 1.3 times the sum of the covalent radii, which at a saddle can be a mere contact. Energies count from the surface before the step, with any arriving gas far away. An imaginary wavenumber is from DFT's curvature along a direction that the optimiser's model gave, so its size is a lower limit. Stiff vibrations are the harmonic ones above 1300 cm⁻¹, of the atoms around the reacting bonds alone. A slab's gap and edges are those of the whole thin slab at its k-points, surface states and underside included, so they aren't the material's own. Where a molecule has no bound empty level, its LUMO is a state of its box. The dipole is the whole cell's, and is positive where its positive end is on top.", "in_order": [{"state": "the surface before the step", "is": "a minimum", "lengths_Å": {"F66–Pb26": 2.49}, "bonded_neighbours_Å": {"Pb26": "F46 2.46, F64 2.48, F66 2.49, F72 2.50, F51 2.57, F37 2.57, F59 2.57", "F66": "Pb26 2.49, Pb25 2.49, Pb22 2.50"}, "bader_charges_e": {"Pb26": 1.61, "F66": -0.81}, "gap_eV": {"r²SCAN+rVV10": 4.77, "HSE06-D3(BJ)": 5.63}, "band_edges_from_the_vacuum_eV": {"r²SCAN+rVV10": {"highest_filled": -6.68, "lowest_empty": -1.91}, "HSE06-D3(BJ)": {"highest_filled": -7.22, "lowest_empty": -1.59}}, "dipole_e_Å": 0.02}, {"state": "the arriving gas", "is": "a molecule of SiC₄H₁₂", "lengths_Å": {"Si82–C83": 1.87}, "stiff_vibrations_per_cm": [1454, 1456, 3019, 3096, 3097], "bonded_neighbours_Å": {"Si82": "C91 1.87, C95 1.87, C83 1.87, C87 1.87", "C83": "H84 1.09, H86 1.09, H85 1.09, Si82 1.87"}, "bader_charges_e": {"Si82": 2.94, "C83": -0.72}, "homo_lumo_gap_eV": {"r²SCAN+rVV10": 7.08, "HSE06-D3(BJ)": 7.36}}, {"state": "the path's start", "is": "a minimum", "energy_eV": -0.43, "lengths_Å": {"C83–Pb26": 3.91, "Si82–F66": 5.23, "Si82–C83": 1.88, "F66–Pb26": 2.49}, "stiff_vibrations_per_cm": [1447, 1458, 3017, 3089, 3096], "bonded_neighbours_Å": {"Pb26": "F46 2.43, F64 2.47, F66 2.49, F72 2.49, F59 2.54, F51 2.59, F37 2.59", "F66": "Pb25 2.48, Pb26 2.49, Pb22 2.50", "Si82": "C95 1.87, C91 1.88, C87 1.88, C83 1.88", "C83": "H86 1.09, H85 1.09, H84 1.09, Si82 1.88"}, "bader_charges_e": {"Pb26": 1.6, "F66": -0.81, "Si82": 2.94, "C83": -0.73, "sum over the atoms from the gas": 0.0}, "gap_eV": {"r²SCAN+rVV10": 4.76, "HSE06-D3(BJ)": 5.63}, "dipole_e_Å": 0.11}, {"state": "intermediate 1", "is": "a minimum", "energy_eV": -0.42, "lengths_Å": {"C83–Pb26": 3.62, "Si82–F66": 3.56, "Si82–C83": 1.88, "F66–Pb26": 2.78}, "other_bonds_since_the_reactants": "Pb16–F69 and Pb16–F72 formed, and Pb19–F59, Pb20–F72 and Pb23–F69 parted"}, {"state": "the saddle", "is": "a saddle", "energy_eV": 1.16, "lengths_Å": {"C83–Pb26": 2.81, "Si82–F66": 1.69, "Si82–C83": 2.52, "F66–Pb26": 2.68}, "angles_deg": {"Si82–C83–Pb26": 85, "F66–Pb26–C83": 61, "C83–Si82–F66": 80, "Pb26–F66–Si82": 109}, "imaginary_wavenumber_per_cm": 178, "stiff_vibrations_per_cm": [1420, 1459, 2901, 2980, 3065], "bonded_neighbours_Å": {"Pb26": "F59 2.42, F72 2.45, F37 2.52, F64 2.57, F51 2.58", "F66": "Si82 1.69", "Si82": "F66 1.69, C95 1.87, C91 1.87, C87 1.91", "C83": "H84 1.09, H86 1.10, H85 1.11"}, "bader_charges_e": {"Pb26": 1.55, "F66": -0.91, "Si82": 2.97, "C83": -0.4}, "gap_eV": {"r²SCAN+rVV10": 2.85, "HSE06-D3(BJ)": 3.57}, "dipole_e_Å": 0.11, "other_bonds_since_the_reactants": "Pb16–F72 formed, and Pb19–F59, Pb20–F72, Pb23–F69 and Pb25–F66 parted"}, {"state": "the path's end", "is": "a minimum", "energy_eV": 0.18, "lengths_Å": {"C83–Pb26": 2.3, "Si82–F66": 1.63, "Si82–C83": 4.15, "F66–Pb26": 4.28}, "stiff_vibrations_per_cm": [1422, 1436, 3013, 3100, 3152], "bonded_neighbours_Å": {"Pb26": "C83 2.30, F64 2.46, F51 2.49, F72 2.51, F59 2.53, F37 2.54, Pb12 3.49, Pb5 3.53", "F66": "Si82 1.63", "Si82": "F66 1.63, C91 1.85, C87 1.86, C95 1.86", "C83": "H84 1.09, H86 1.09, H85 1.09, Pb26 2.30"}, "bader_charges_e": {"Pb26": 1.25, "F66": -0.9, "Si82": 3.05, "C83": -0.32}, "gap_eV": {"r²SCAN+rVV10": 3.28, "HSE06-D3(BJ)": 3.84}, "dipole_e_Å": 0.61, "other_bonds_since_the_reactants": "Pb16–F72 formed, and Pb19–F59, Pb20–F72, Pb23–F69, Pb25–F66 and Pb26–F46 parted"}, {"state": "the surface after the step", "is": "a minimum", "lengths_Å": {"C83–Pb26": 2.29}, "stiff_vibrations_per_cm": [1432, 1439, 3012, 3113, 3118], "bonded_neighbours_Å": {"Pb26": "C83 2.29, F64 2.44, F51 2.51, F37 2.51, F59 2.52, F72 2.52, Pb5 3.48, Pb12 3.48", "C83": "H85 1.09, H84 1.09, H86 1.09, Pb26 2.29"}, "bader_charges_e": {"Pb26": 1.24, "C83": -0.33}, "gap_eV": {"r²SCAN+rVV10": 3.3, "HSE06-D3(BJ)": 3.87}, "band_edges_from_the_vacuum_eV": {"r²SCAN+rVV10": {"highest_filled": -5.15, "lowest_empty": -1.85}, "HSE06-D3(BJ)": {"highest_filled": -5.47, "lowest_empty": -1.6}}, "dipole_e_Å": 0.31, "other_bonds_since_the_reactants": "Pb16–F72 formed, and Pb19–F59, Pb20–F72, Pb23–F69 and Pb26–F46 parted"}, {"state": "the leaving gas", "is": "a molecule of SiC₃H₉F", "lengths_Å": {"Si82–F66": 1.61}, "bonded_neighbours_Å": {"F66": "Si82 1.61", "Si82": "F66 1.61, C87 1.86, C91 1.86, C95 1.86"}, "bader_charges_e": {"F66": -0.88, "Si82": 3.06}, "homo_lumo_gap_eV": {"r²SCAN+rVV10": 7.31, "HSE06-D3(BJ)": 7.63}}]}, "structures": {"about": "Positions in Å of the reacting groups and the atoms that hold them, with the vacuum along +z. The minima and saddles are r²SCAN+rVV10's. The slab is periodic in its plane, so two bonded atoms may be printed a cell apart.", "the path's start": "Pb5 2.08 8.42 10.02; Pb12 6.25 8.42 10.02; Pb22 0.00 7.22 13.40; Pb25 2.08 3.61 13.39; Pb26 4.16 7.19 13.37; F37 2.04 8.40 12.50; F46 4.16 7.21 10.93; F51 6.29 8.39 12.49; F59 4.17 4.81 12.49; F64 4.16 9.62 13.79; F66 2.08 6.00 14.05; F72 6.25 6.00 14.05; Si82 4.17 9.63 17.19; C83 5.71 8.74 16.60; H84 5.75 7.72 16.97; H85 6.62 9.25 16.94; H86 5.76 8.70 15.51; C87 4.15 11.41 16.59; H88 4.16 11.47 15.50; H89 5.03 11.95 16.96; H90 3.27 11.94 16.94; C91 2.63 8.73 16.60; H92 2.61 7.69 16.95; H93 2.57 8.70 15.51; H94 1.72 9.21 16.96; C95 4.17 9.63 19.06; H96 5.05 10.14 19.46; H97 4.17 8.61 19.46; H98 3.28 10.14 19.46", "the saddle": "Pb5 2.08 8.39 10.00; Pb12 6.24 8.40 10.00; Pb22 -0.07 7.29 13.34; Pb25 2.01 3.62 13.23; Pb26 4.12 7.26 13.27; F37 2.02 8.45 12.53; F46 4.17 7.35 10.61; F51 6.27 8.48 12.53; F59 2.72 5.65 12.12; F64 4.15 9.69 14.09; F66 2.07 6.36 14.74; F72 5.64 5.65 12.21; Si82 2.51 6.39 16.38; C83 4.64 5.48 15.38; H84 4.91 5.15 16.38; H85 5.59 5.86 14.96; H86 4.37 4.58 14.81; C87 0.82 7.12 16.86; H88 -0.02 6.50 16.52; H89 0.68 8.12 16.44; H90 0.72 7.22 17.94; C91 2.37 4.69 17.16; H92 3.21 4.00 17.01; H93 1.46 4.21 16.78; H94 2.22 4.81 18.23; C95 3.64 7.73 17.04; H96 3.81 8.47 16.25; H97 4.62 7.36 17.34; H98 3.18 8.25 17.87", "the path's end": "Pb5 2.15 8.33 9.97; Pb12 6.19 8.33 9.96; Pb22 -0.08 7.35 13.31; Pb25 2.01 3.75 13.16; Pb26 4.21 7.66 12.76; F37 1.85 8.61 12.70; F46 4.17 7.14 9.50; F51 6.51 8.62 12.64; F59 2.68 5.81 11.97; F64 4.17 9.74 14.06; F66 1.34 6.26 15.60; F72 5.67 5.81 11.89; Si82 0.99 7.06 16.98; C83 4.49 6.61 14.79; H84 4.05 7.22 15.57; H85 5.56 6.51 14.96; H86 4.02 5.62 14.78; C87 -0.80 7.53 16.89; H88 -1.42 6.69 16.55; H89 -0.96 8.36 16.20; H90 -1.16 7.84 17.87; C91 1.35 5.87 18.35; H92 2.39 5.54 18.31; H93 0.71 4.99 18.29; H94 1.19 6.33 19.33; C95 2.08 8.57 17.02; H96 2.15 9.00 16.02; H97 3.09 8.35 17.36; H98 1.65 9.33 17.68"}, "notes_on_the_results": {"doubts": ["With a first anionic ligand this site rebuilds locally, which in three cases gained only 0.1 to 0.2 eV in r²SCAN+rVV10. The other methods probably differ mostly over that, and not over the exchange. The vacancy rebuilds likewise."]}, "run_times": ["search for a molecule's low forms with the learned potential OrbMol-v2, 2 runs (14 to 17 atoms): 22 to 34 s each on 8 vCPUs (AMD EPYC).", "search for the step's paths with the learned potential PET-MAD and D3(BJ) (98 atoms): 3,248 s on 16 vCPUs (AMD EPYC).", "r²SCAN+rVV10 relaxation, with the learned potential PET-MAD choosing the steps, 11 runs (81 to 98 atoms): 27 to 218 s each on 16 vCPUs (AMD EPYC, AMD EPYC 9755, Intel Xeon, Intel Xeon Platinum 8375C).", "r²SCAN+rVV10 single point, with a search for lower electronic states, 18 runs (81 to 98 atoms): 49 to 241 s each on 16 vCPUs (AMD EPYC, AMD EPYC 9755, Intel Xeon, Intel Xeon 6975P-C, Intel Xeon Platinum 8375C, Intel Xeon Platinum 8488C).", "r²SCAN+rVV10 relaxation of a molecule in the DFT code, with the learned potential PET-MAD choosing the steps, 3 runs (14 to 17 atoms): 24 to 35 s each on 8 vCPUs (AMD EPYC, AMD EPYC 9755).", "r²SCAN+rVV10 single point of a molecule in the DFT code, with a search for lower electronic states, 5 runs (14 to 17 atoms): 28 to 65 s each on 8 vCPUs (AMD EPYC, AMD EPYC 9755).", "r²SCAN+rVV10 search for saddles and their ends in the DFT code, with the learned potential PET-MAD choosing the steps (98 atoms): 5,005 s on 16 vCPUs (Intel Xeon).", "rev-vdW-DF2 single point of a molecule in the DFT code, with a search for lower electronic states, 4 runs (14 to 17 atoms): 20 to 41 s each on 8 vCPUs (AMD EPYC, AMD EPYC 9755).", "RPBE single point of a molecule in the DFT code, with a search for lower electronic states, 4 runs (14 to 17 atoms): 11 to 24 s each on 8 vCPUs (AMD EPYC, AMD EPYC 9755).", "HSE06-D3(BJ) single point of a molecule in the DFT code, with a search for lower electronic states, 3 runs (14 to 17 atoms): 30 to 38 s each on 8 vCPUs (AMD EPYC, AMD EPYC 9755).", "ωB97M-V single point of a molecule in the DFT code, with a search for lower electronic states, 2 runs (14 to 17 atoms): 71 to 81 s each on 8 vCPUs (AMD EPYC).", "rev-vdW-DF2 single point, with a search for lower electronic states, 2 runs (81 to 84 atoms): 28 to 81 s each on 16 vCPUs (AMD EPYC, Intel Xeon).", "RPBE single point, with a search for lower electronic states, 2 runs (81 to 84 atoms): 20 to 46 s each on 16 vCPUs (AMD EPYC, Intel Xeon).", "HSE06-D3(BJ) single point, with a search for lower electronic states (81 atoms): 15 s on one H200.", "ωB97M-V single point, with a search for lower electronic states (81 atoms): 24 s on one H200.", "rev-vdW-DF2 single points on 4 structures in the DFT code, with a search for lower electronic states, 2 runs (98 atoms): 202 to 421 s each on 16 vCPUs (AMD EPYC, AMD EPYC 9755).", "RPBE single points on 4 structures in the DFT code, with a search for lower electronic states, 2 runs (98 atoms): 267 to 269 s each on 16 vCPUs (AMD EPYC 9755, Intel Xeon).", "HSE06-D3(BJ) single points on 4 structures in the DFT code, with a search for lower electronic states, 2 runs (98 atoms): 56 to 62 s each on one H100.", "ωB97M-V single points on 4 structures in the DFT code, with a search for lower electronic states, 2 runs (98 atoms): 120 to 123 s each on one H100.", "r²SCAN+rVV10 force constants by finite differences in the DFT code, 9 runs (81 to 98 atoms): 256 to 2,927 s each on 16 vCPUs (AMD EPYC, AMD EPYC 9755, Intel Xeon 6975P-C).", "r²SCAN+rVV10 force constants by finite differences in the DFT code, 3 runs (14 to 17 atoms): 197 to 274 s each on 8 vCPUs (AMD EPYC, AMD EPYC 9755).", "search for bound states with the learned potential PET-MAD and D3(BJ), 2 runs (98 atoms): 334 to 374 s each on 16 vCPUs (AMD EPYC, AMD EPYC 9755).", "r²SCAN+rVV10 search for a saddle and its ends in the DFT code, with the learned potential PET-MAD choosing the steps (98 atoms): 2,036 s on 16 vCPUs (Intel Xeon Platinum 8488C).", "r²SCAN+rVV10 chain of points between two minima in the DFT code, with the learned potential PET-MAD choosing the steps (98 atoms): 634 s on 16 vCPUs (Intel Xeon 6975P-C).", "search for low forms with the learned potential PET-MAD and D3(BJ) (84 atoms): 1,020 s on 16 vCPUs (AMD EPYC).", "HSE06-D3(BJ) single point, with a search for lower electronic states (84 atoms): 15 s on one H100.", "ωB97M-V single point, with a search for lower electronic states (84 atoms): 41 s on one H100.", "r²SCAN+rVV10 relaxation of a molecule in the DFT code, with the learned potential OrbMol-v2 choosing the steps, 2 runs (14 to 17 atoms): 19 to 21 s each on 16 vCPUs (AMD EPYC).", "HSE06-D3(BJ) single point of a molecule in the DFT code, with a search for lower electronic states (17 atoms): 10 s on one H200.", "ωB97M-V single point of a molecule in the DFT code, with a search for lower electronic states, 2 runs (14 to 17 atoms): 18 s each on one H200.", "a run of the DFT code that needed more memory (14 atoms): 55 s on 8 vCPUs (AMD EPYC)."]}